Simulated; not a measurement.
{"formula": "Fe7Pt", "space_group": "Im-3m", "property": "Raman spectrum", "method": {"name": "harmonic modes at Γ, from force constants by displacements in r²SCAN", "program": "The DFT code, with our own scripts for the modes and their symmetries", "known_error": "In our tests on 8 metals, half of 23 measured Raman lines were met within 2.1%, but three were 13 to 15% off."}, "notes": ["Scattering by magnons is left out.", "The k-points can move a metal's low modes far: in our tests a denser mesh raised one by half in one metal, and made a large imaginary one real in another.", "The values leave out spin–orbit coupling.", "The remaining notes are on the crystal's structure and ground state.", "r²SCAN puts the magnetic metals Cr, Fe and Co too low in energy beside many of their compounds, so one that has been made can seem unstable, most of all where that element is among its competing phases.", "r²SCAN can give a metal moments that are too large, or that the real one lacks, and can choose the wrong order."], "values": {"lines_allowed_by_symmetry": 0, "strongest_line_cm-1": null, "strongest_line_percent_of_area": null, "strongest_line_efficiency_1e-9_per_cm_per_sr": 0, "total_efficiency_1e-9_per_cm_per_sr": 0, "lines": [], "optical_modes_by_where_symmetry_allows_them": {"infrared": "4T1u", "neither Raman nor infrared": "A2u + Eu + 2T2u"}}, "structure": {"cell": {"a": 5.827}, "sites": [["Fe", "6b", 0, 0.5, 0.5], ["Fe", "8c", 0.25, 0.25, 0.25], ["Pt", "2a", 0, 0, 0]], "relaxed_in": "r²SCAN", "starting_structure": "a calculated one, made by putting other elements into a structure from the Materials Project or the Crystallography Open Database and relaxing it with the learned potential PET-OMat"}, "ground_state": {"method": "r²SCAN", "program": "dft", "energy_above_hull_meV_per_atom": 9, "magnetic_order": "ferromagnetic"}, "notes_on_the_results": {"notes": ["There is no first-order Raman line. Weaker scattering by pairs of phonons isn't calculated.", "A separate calculation of its harmonic spectrum, by frozen waves, found no imaginary mode at its own wavevectors.", "The remaining notes are on the crystal's structure and ground state.", "Another structure of this formula, one from our own calculations in space group Cmmm, lies 5 meV per atom below the crystal."]}, "run_times": {"this_property": ["r²SCAN finite-difference Γ-point phonons with their ground state (8 atoms, 10×10×10 k-mesh, spin-polarised): 5.5 min on 16 vCPUs (Intel Xeon)."]}}